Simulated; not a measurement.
{"formula": "CaPbGeBr6", "space_group": "P-31c", "property": "relaxed structure and formation energy", "method": {"name": "r²SCAN+rVV10", "program": "dft"}, "notes": ["A learned potential took the relaxation's first steps, and DFT finished it. No distortion of lower symmetry was looked for, except any that an order of spins or orbitals brings, so the crystal may be unstable against one.", "The values with spin–orbit coupling rest on a further run, with no atom moved. All the others leave it out. In our tests on four compounds of Pb, formation energies lay 0.12 eV per atom below measured enthalpies on average without the coupling, and 0.03 below with it.", "The hull is built from a list of measured and predicted phases of these elements, in the same method. Most of those were relaxed by a learned potential and then loosely by DFT, which in a few left the potential's cell as it was.", "Without spin–orbit coupling, which lowers free atoms of Tl, Pb, Bi and Po, the cohesive energy is too high.", "Our list of phases has no other structure of this formula, so none was compared.", "Without spin–orbit coupling, the gap in r²SCAN+rVV10 of a halide of Tl or Pb is typically about 10% too narrow.", "With spin–orbit coupling a gap in r²SCAN+rVV10 is usually too narrow, so it needn't be nearer the real one than the gap without."], "structure": {"cell": {"a": 7.202, "c": 13.022}, "sites": [["Ca", "2c", "1/3", "2/3", 0.25], ["Pb", "2b", 0, 0, 0], ["Ge", "2d", "2/3", "1/3", 0.25], ["Br", "12i", 0.0091, 0.356, 0.6269]], "relaxed_in": "r²SCAN+rVV10", "before_relaxation": {"source": "a calculated one from the Alexandria database", "space_group": "P-31c", "cell": {"a": 7.297, "c": 13.339}, "sites": [["Ca", "2c", "1/3", "2/3", 0.25], ["Pb", "2b", 0, 0, 0], ["Ge", "2d", "2/3", "1/3", 0.25], ["Br", "12i", 0.0089, 0.3542, 0.6288]]}}, "values": {"formation_energy_eV_per_atom": -1.275, "energy_above_hull_meV_per_atom": 30, "cohesive_energy_eV_per_atom": 3.31, "band_gap_eV": 2.56, "gap_is_direct": true, "least_direct_gap_eV": 2.56, "density_g_per_cm3": 4.54, "volume_Å3_per_atom": 32.5, "magnetic_order": "none", "formation_energy_with_spin_orbit_eV_per_atom": -1.241, "band_gap_with_spin_orbit_eV": 1.92, "least_direct_gap_with_spin_orbit_eV": 1.92, "dimensions_of_bonding": 3, "is_polar": false, "nearest_neighbours_Å": {"Ge–Br": 2.79, "Ca–Br": 2.88, "Pb–Br": 3.02}, "neighbours": {"Ca": "6 Br at 2.88 Å [CaBr₆ octahedron, angles 84 to 92°]", "Pb": "6 Br at 3.02 Å [PbBr₆ octahedron]", "Ge": "6 Br at 2.79 Å [GeBr₆ octahedron]", "Br": "1 Ge at 2.79 Å, 1 Ca at 2.88 Å and 1 Pb at 3.02 Å"}, "lowest_mixture_of_other_formulas": [{"formula": "GeBr2", "space_group": "P2_1/c", "share_of_atoms": 0.333, "formation_energy_eV_per_atom": -0.563, "structure_is_from": "the Materials Project"}, {"formula": "PbBr2", "space_group": "Pnma", "share_of_atoms": 0.333, "formation_energy_eV_per_atom": -1.055, "structure_is_from": "the Materials Project"}, {"formula": "CaBr2", "space_group": "R-3m", "share_of_atoms": 0.333, "formation_energy_eV_per_atom": -2.298, "structure_is_from": "Alexandria"}], "energy_above_that_mixture_meV_per_atom": 30}, "notes_on_the_results": {"notes": ["Through its 6 Br, Ca shares edges with 3 Ge, and corners with 6 Pb. Through its 6 Br, Pb shares corners with 6 Ca and 6 Ge. Through its 6 Br, Ge shares edges with 3 Ca, and corners with 6 Pb.", "The formation energy is relative to fcc Ca, fcc Pb, diamond Ge and solid Br₂.", "The CaBr₂ in the mixture lies 7 meV per atom below a measured form, which is in space group Pnnm (COD 4031227).", "No moments survive from a start with parallel spins.", "The band gap is direct, at Γ."], "on_the_method": {"known_error": "On compounds with a large volume per atom in our tests, it missed measured formation enthalpies by 0.06 eV per atom and volumes by 1.7% on average. Its competing phases and elements may have used any of our builds. Put on one zero, their energies agreed within 0.13 meV per atom in nine of ten, but about one magnetic run in fifty ended in another state."}}, "run_times": {"relaxation_and_ground_state": ["The learned potential PET-MAD, first guess at the structure, which DFT may not use (18 atoms): 10 s on 4 vCPUs (Intel Xeon).", "r²SCAN+rVV10 single point, 2 runs (18 atoms): 8 s (75 k-points) and 9 s (32 k-points, spin-polarised) on 16 vCPUs (Intel Xeon).", "r²SCAN+rVV10 single point (18 atoms, 12 k-points): 9 s on 4 vCPUs (Intel Xeon).", "r²SCAN+rVV10 relaxation (18 atoms, 32 k-points, 4 steps): 11 s on 16 vCPUs (Intel Xeon).", "r²SCAN+rVV10 single point with band energies, 2 runs (18 atoms, 32 k-points): 4 s (bands at 10 k-points) and 6 s (bands at 24 k-points) on 16 vCPUs (AMD EPYC).", "r²SCAN+rVV10+SOC single point with band energies, 2 runs (18 atoms, 12 k-points): 11 s (with a search for the band edges over many further k-points) and 14 s (bands at 7 k-points) on 16 vCPUs.", "Together these used 18 vCPU-minutes."]}}